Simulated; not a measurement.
{"film": "amorphous In–Zn oxide (In:Zn = 1:3)", "defect": "an oxygen vacancy", "method": "Plane-wave PAW DFT in VASP 6.6.1, with the potentials In_d, Ga_d_GW, Zn, O and H, at 450 eV, in a periodic amorphous cell of about 72 metal atoms, made self-consistent at the one k-point (¼, ¼, ¼). Each run begins with a rough one in PBEsol, which in a charged cell gives a BRMIX warning, as it starts from neutral atoms. Every run is a single point at a structure that r²SCAN relaxed in our DFT code, in a cell that a learned potential had quenched. A defect's structure is a minimum from a search about one site. It needn't be the lowest there, nor its charge the stable one. The cell has one defect for about 100 O, and a uniform background cancels any charge. Its O are matched to the perfect film's by the least movement, which also names any vacant site, and a distance from the defect is from the nearest of that site and its H. r²SCAN and LAK are meta-GGAs, and HSE06 is a screened hybrid. A quadrupole coupling, as NMR sees it, is C_Q = eQV_zz/h, where V_zz is the largest principal value in size of the electric field gradient at the nucleus, with the atoms at rest and no spin. η is that tensor's asymmetry, from 0 to 1, and near 1 the sign of C_Q means little. Q is 2.85783 for ²H, −25.58 for ¹⁷O, 772 for ¹¹⁵In, 107 for ⁷¹Ga and 122 for ⁶⁷Zn, in mb (Pyykkö, Mol. Phys. 116, 1328, 2018), the last good to 8%. The cores are frozen, so their polarisation is left out. The atoms described are any H, any hydroxyl's O, the nearest metal to any H on metal and, where electrons are trapped, the nearby metal or pair of metals whose spheres gain most s electrons in r²SCAN. Beside an H, those must also match the metals that hold the electrons in our DFT code. If that leaves no O or no metal, the most changed one is added, which is that within 4 Å whose 1s level the defect moves most, up or down. In, Ga and Zn count as bonded to O within 2.65, 2.35 and 2.5 Å, and to H within 2.45, 2.2 and 2.25, and H to O within 1.3.", "film's_making": "The film is modelled by 7 cubic, periodic and stoichiometric cells of 153 atoms, with no surface and no hydrogen of their own. A learned potential cooled each from a melt, at 30 K/ps from 1,900 to 700 K, at no pressure. Most compositions were cooled more slowly, but those like this one then tend to crystallise. 3 more of this film's cells were dropped for beginning to crystallise. r²SCAN relaxed the cells to zero pressure, though a cube keeps a shear stress of about 1 GPa, and aged them: it put a vacancy (neutral, and +2) or a proton at each O, or a hydride beside each metal atom, relaxed, undid that and relaxed again, and kept any form that was over 0.04 eV lower with no O–O or metal–metal bond. A wider search can still find lower ones. A sputtered or ALD film isn't made so, and its structure may differ.", "known_errors": "Against PySCF's r²SCAN with all electrons in 11 small molecules, the gradients at In, Ga and Zn were on average 10 to 12% too small with the usual potentials, and 2 to 4% with semicore ones, which free the next s and p shells. With either they were about 4% too small at O, and 3% too large at H. In four cells of amorphous InGaZnO₄, semicore potentials raised In's by 10%, Ga's by 9% and Zn's by 4%. No value here is corrected for that. In five defects' cells with the usual potentials, a cutoff of 600 eV or four k-points moved an element's in r²SCAN by under 1% on average. No larger cell was tried, and no second code has repeated a film.", "lab_check": "Against seven measured couplings of Zn, Ga and O in crystalline oxides and hydroxides, r²SCAN's median miss was 20%, which misses our bar of 15%, LAK's 20% and HSE06's 18%. r²SCAN's were 20 to 26% too small at three Ga, 43% at the one Zn, and up to 17% too large at three O. With semicore potentials, which we tried afterwards, its median miss was 18%. We found none at In or H, or in a film.", "series": "Quadrupole couplings: oxygen vacancies in amorphous In–Zn oxide (In:Zn = 1:3)", "cell": {"name": "cell 1, site 91", "atoms_with_no_defect": "In18 Zn54 O81", "side_Å": 12.35, "film's_density_g/cm³": 6.03}, "charge": "+2", "metals_about_the_vacant_site_in_the_perfect_film": "Zn4", "atoms_within_4_Å_of_the_defect_or_described_below,_by_their_numbers_in_this_cell,_xyz_in_Å": "the vacant site: 0.00 0.00 0.00; Zn 40: 0.57 -1.96 1.32; Zn 61: -2.14 -0.51 1.15; Zn 51: 0.82 0.03 -2.40; O 113: 1.72 -0.58 1.82; Zn 56: -0.80 2.52 0.11; O 137: -1.98 1.41 1.23; O 90: 0.30 -1.80 -2.11; Zn 35: 2.07 1.27 1.40; O 150: 1.20 2.53 0.19; O 109: -1.24 -2.00 1.90; Zn 47: -1.70 -2.07 -1.78; O 106: -2.99 -1.30 -0.45; O 107: -1.22 2.54 -1.75; O 102: 2.26 1.08 -2.19; O 108: 0.75 -3.49 0.25; Zn 34: 1.64 2.84 -1.72; In 14: 2.05 -2.88 -1.38; O 100: -0.59 0.19 -3.77; Zn 46: 3.55 -1.17 1.19", "nuclei": [{"nucleus": "¹⁷O of atom 90", "is": "the most changed O within 4 Å", "neighbours_(and_how_many_O_each_metal_has)": "Zn at 1.92 Å (3 O), Zn at 2.05 Å (4 O), Zn at 2.06 Å (4 O), In at 2.18 Å (5 O)", "from_the_defect_Å": 2.78, "in_the_perfect_film": "Zn at 1.96 Å (4 O), Zn at 2.02 Å (4 O), Zn at 2.03 Å (4 O), In at 2.13 Å (5 O)", "moved_from_there_Å": 0.18, "in_the_perfect_film_in_r²SCAN": {"C_Q_MHz": -3.52, "η": 0.23}, "C_Q_MHz": {"r²SCAN": -2.2, "LAK": -2.09, "HSE06": -2.33}, "η": {"r²SCAN": 0.34, "LAK": 0.4, "HSE06": 0.29}}, {"nucleus": "⁶⁷Zn of atom 51", "is": "the most changed metal within 4 Å", "neighbours": "O at 1.79, 1.92 and 1.98 Å; nearest metal Zn at 2.58 Å", "from_the_defect_Å": 2.53, "in_the_perfect_film": "O at 1.90, 1.94, 2.02 and 2.06 Å; nearest metal Zn at 2.80 Å", "moved_from_there_Å": 0.6, "in_the_perfect_film_in_r²SCAN": {"C_Q_MHz": 26.4, "η": 0.47}, "C_Q_MHz": {"r²SCAN": 49.9, "LAK": 50.7, "HSE06": 51.2}, "η": {"r²SCAN": 0.74, "LAK": 0.72, "HSE06": 0.8}}], "other_atoms_within_4_Å": {"columns": "the atom (and its neighbours), its distance from the defect in Å, C_Q in MHz in the perfect film in r²SCAN, the same here in r²SCAN, LAK and HSE06, and η here in r²SCAN", "rows": ["Zn 40 (3 O, was 4 O) 2.43 24.4 58.1 59.0 58.9 0.18", "Zn 61 (4 O) 2.49 -14.9 43.0 43.9 43.6 0.42", "O 113 (Zn4) 2.57 1.59 2.52 2.30 2.62 0.94", "Zn 56 (4 O) 2.65 16.8 15.4 15.7 15.8 0.32", "O 137 (InZn3) 2.72 1.40 1.43 1.34 1.52 0.42", "Zn 35 (4 O) 2.81 45.5 -21.0 -21.2 -22.0 0.98", "O 150 (InZn3) 2.81 1.23 1.56 1.55 1.60 0.96", "O 109 (Zn4) 3.02 -1.83 1.03 0.96 1.11 0.42", "Zn 47 (4 O) 3.21 14.6 -12.7 -12.9 -13.0 0.91", "O 106 (Zn4) 3.29 -2.33 2.07 2.01 2.14 0.93", "O 107 (Zn3) 3.31 -3.78 -4.46 -4.22 4.68 0.99", "O 102 (Zn3) 3.33 3.86 4.60 4.24 4.80 0.75", "O 108 (InZn3) 3.58 3.48 3.01 2.88 3.14 0.43", "Zn 34 (4 O) 3.70 19.4 16.4 16.6 16.6 0.20", "In 14 (5 O) 3.80 205 162 159 172 0.40", "O 100 (Zn5, was Zn4) 3.82 -1.65 2.14 1.99 2.23 0.23", "Zn 46 (4 O) 3.92 -20.3 -17.1 -17.4 -17.8 0.78"]}, "run_times": ["r²SCAN ground state, with core levels and field gradients, in VASP, 2 runs (152 to 153 atoms): 412 to 464 s each on 16 vCPUs (AMD EPYC).", "LAK ground state, with core levels and field gradients, in VASP (152 atoms): 587 s on 16 vCPUs (Intel Xeon).", "HSE06 ground state, with core levels and field gradients, in VASP (152 atoms): 2,296 s on 16 vCPUs (Intel Xeon)."]}